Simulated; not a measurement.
{"formula": "IrSe2F", "space_group": "R3m", "property": "effective masses", "method": {"name": "r²SCAN+rVV10 without spin–orbit coupling or phonons, as the bare bands' conductivity masses, averaged over each edge's carriers at 300 K", "program": "The DFT code and BoltzTraP2 26.3.1", "known_error": "In our tests against HSE06 with spin–orbit coupling, r²SCAN's mean masses were 8% off for the electrons of 12 semiconductors and 13% off for the holes of nine, which were mostly too light."}, "notes": ["A carrier's mass is the harmonic mean over directions.", "The distance to the next band is the least at one k-point, among the states within 0.1 eV of the edge.", "Spin–orbit coupling on its heavy atoms can change the masses markedly.", "Coordinates of k are in the reciprocal axes of the conventional cell.", "The remaining notes are on the crystal's structure and ground state.", "In our tests on compounds of Rh, Ir, Pd, Pt or Au with oxygen or a halogen, the gap in r²SCAN+rVV10 was typically 30 to 50% narrower than HSE06's, which may itself be too wide.", "With spin–orbit coupling a gap in r²SCAN+rVV10 is usually too narrow, so it needn't be nearer the real one than the gap without."], "structure": {"cell": {"a": 3.783, "c": 19.683}, "sites": [["Ir", "3a", 0, 0, 0], ["Se", "3a", 0, 0, 0.2649], ["Se", "3a", 0, 0, 0.7167], ["F", "3a", 0, 0, 0.8079]], "relaxed_in": "r²SCAN+rVV10", "starting_structure": "a calculated one from the Alexandria database"}, "values": {"electron_mass_mₑ": 1.5, "electron_masses_by_direction_mₑ": {"in the ab plane": 1.0, "along c": 18}, "electron_density_of_states_mass_mₑ": 5.6, "effective_density_of_conduction_states_at_300_K_per_cm3": 3.3e+20, "conduction_bottom_at": "near k = (0.34, 0.32, 0.5)", "distance_to_the_next_conduction_band_eV": 1.29, "hole_mass_mₑ": 1.7, "hole_masses_by_direction_mₑ": {"in the ab plane": 1.4, "along c": 2.9}, "hole_density_of_states_mass_mₑ": 6.5, "effective_density_of_valence_states_at_300_K_per_cm3": 4.1e+20, "valence_top_at": "near k = (0, 0.17, 0.08)", "distance_to_the_next_valence_band_eV": 0.04}, "ground_state": {"method": "r²SCAN+rVV10", "program": "dft", "energy_above_hull_meV_per_atom": 142, "magnetic_order": "none"}, "run_times": {"this_property": ["r²SCAN+rVV10 single point with band energies, 6 runs (4 atoms, 108 k-points): from 5 s (bands at 2 k-points) to 13 s (bands at 320 k-points) on 4 vCPUs (AMD EPYC), summing to 56 s.", "BoltzTraP2, band interpolation and Boltzmann transport (4 atoms, 3 bands, 586 irreducible k-points): 8 s on 4 vCPUs (Intel Xeon).", "Together these used 4.3 vCPU-minutes."]}}